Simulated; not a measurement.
{"formula": "ScTa(PO4)2(SO4)", "space_group": "Cc", "property": "effective masses", "method": {"name": "r²SCAN without spin–orbit coupling or phonons, as the bare bands' conductivity masses, averaged over each edge's carriers at 300 K", "program": "The DFT code and BoltzTraP2 26.3.1"}, "notes": ["A carrier's mass is the harmonic mean over directions.", "The distance to the next band is the least at one k-point, among the states within 0.1 eV of the edge.", "Spin–orbit coupling on its heavy atoms can change the masses markedly.", "Values are capped at 50 mₑ. A heavier mass is only rough, and the interpolation's noise can make it far too light.", "Coordinates of k are in the reciprocal axes of the conventional cell.", "The remaining notes are on the crystal's structure and ground state.", "In a wide-gap oxide of Ti, V, Nb, Ta, Mo or W, the gap in r²SCAN is typically 0 to 15% below the measured edge of absorption, by our tests."], "caution": "Some of these results are doubtful; see the notes after them.", "values": {"electron_mass_mₑ": 4.7, "electron_masses_by_direction_mₑ": {"along c": 2.4, "along b": 4.7, "normal to the bc plane": "over 50"}, "electron_density_of_states_mass_mₑ": 5.5, "effective_density_of_conduction_states_at_300_K_per_cm3": 3.3e+20, "conduction_bottom_at": "zone-boundary point k = (1, 0, 0)", "distance_to_the_next_conduction_band_eV": 0.1, "hole_mass_mₑ": 4.9, "hole_masses_by_direction_mₑ": {"along c": 2.1, "along b": 10, "normal to the bc plane": 28}, "hole_density_of_states_mass_mₑ": 5.4, "effective_density_of_valence_states_at_300_K_per_cm3": 3.1e+20, "valence_top_at": "zone-boundary point k = (1, 0, 0)", "distance_to_the_next_valence_band_eV": 0.21}, "structure": {"cell": {"a": 15.18, "b": 8.751, "c": 9.067, "beta": 124.71}, "sites": [["Sc", "4a", -0.0054, 0.2489, -0.0081], ["Ta", "4a", 0.2143, 0.2593, 0.6401], ["P", "4a", 0.1087, 0.4689, 0.8177], ["P", "4a", 0.4621, 0.3881, 0.8112], ["S", "4a", 0.2474, 0.0949, 0.3266], ["O", "4a", 0.0345, 0.4352, 0.1575], ["O", "4a", 0.0551, 0.3591, 0.8687], ["O", "4a", 0.067, 0.1875, 0.4737], ["O", "4a", 0.1511, 0.1647, 0.1777], ["O", "4a", 0.1889, 0.4257, 0.4818], ["O", "4a", 0.1835, 0.3763, 0.7812], ["O", "4a", 0.256, 0.1181, 0.4972], ["O", "4a", 0.2424, 0.0745, 0.7995], ["O", "4a", 0.3404, 0.1532, 0.3374], ["O", "4a", 0.3662, 0.3038, 0.7968], ["O", "4a", 0.4594, 0.4455, 0.3478], ["O", "4a", 0.453, 0.3607, 0.6402]], "relaxed_in": "r²SCAN", "starting_structure": "a calculated one from the Materials Project"}, "ground_state": {"method": "r²SCAN", "program": "dft", "energy_above_hull_meV_per_atom": 17, "magnetic_order": "none"}, "notes_on_the_results": {"notes": ["Electrons, whose edge lies at the zone-boundary point k = (1, 0, 0): 2.41 mₑ along c, 4.71 along b and 210 normal to the bc plane, with a harmonic mean of 4.74. Their density-of-states mass, with all bands and valleys, is 5.53 mₑ. At the edge's own wavevector, the next band lies 0.31 eV higher. Among the states within 0.1 eV of the edge, that vertical distance falls to about 0.10 eV."], "on_the_method": {"known_error": "We have no test on bands as narrow as its electrons' and holes', whose masses depend strongly on the functional, and whose real carriers often hop as small polarons."}}, "run_times": {"this_property": ["r²SCAN single point with band energies, 5 runs (34 atoms, 3×3×3 k-mesh): from 23 s (bands at 37 k-points) to 1.8 min (bands at 320 k-points) on 16 vCPUs (AMD EPYC), summing to 5.9 min.", "BoltzTraP2, band interpolation and Boltzmann transport (34 atoms, 11 bands, 406 irreducible k-points): 7 s on 4 vCPUs (AMD EPYC).", "Together these used 95 vCPU-minutes."]}}